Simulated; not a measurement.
{"formula": "Sc2Ir2Ga3", "space_group": "C2/m", "property": "optical response and colour of a metal", "method": {"name": "r²SCAN", "program": "dft", "known_error": "In our tests on 21 metals, its reflectance near 633 nm missed the measured one by 4 percentage points in the median, but by 19 to 28 in copper, TiN and AuAl₂, and in an earlier test by 38 in VN."}, "notes": ["The spectrum is that of independent particles, without local fields or spin–orbit coupling. The free electrons' damping isn't calculated, but taken as 0.1 eV. The transitions between bands are smeared by 0.1 eV, and their lifetimes, which would smooth peaks and dips, are left out.", "A reflectance is a flat surface's at normal incidence, and the colour is that of its mirror reflection in daylight. They and ε are means over polarisations. The film is free-standing and has that mean ε, and the sunlight is AM1.5G. The sphere is far smaller than the wavelength, and a value for a range is a mean over photon energy. The dip is the lowest clear local minimum from 390 to 750 nm, and its place is only rough.", "The lowest plasmon is taken as the first energy at which ε₁ rises through zero with an ε₂ under 2, or under 5 if that zero is sharp. The strongest peak of energy loss can lie far higher. Over 8 eV ε₁ often grazes zero, so the plasmon can be many eV wide, and another zero could have counted. Its energy hasn't been tested against measurement."], "values": {"unscreened_plasma_energy_of_free_electrons_eV": 4.04, "least_unscreened_plasma_energy_over_polarisations_eV": 3.56, "polarisation_of_plasmon_and_onset": "in the direction in which the crystal conducts best", "lowest_plasmon_eV": 16.56, "interband_onset_eV": null, "reflectance_percent": {"450 nm": 45, "550 nm": 44, "633 nm": 49, "650 nm": 50}, "permittivity_at_633_nm": {"ε1": 2.3, "ε2": 15}, "dip_in_reflectance": {"wavelength_nm": 520, "reflectance_percent": 43}, "interband_ε2": {"0.5 eV": 46, "0.75 eV": 34, "1 eV": 34, "1.25 eV": 25, "1.5 eV": 18, "2 eV": 15, "3 eV": 15, "5 eV": 9.4}, "colour_CIELAB": {"L*": 73, "a*": 4, "b*": 0, "C*": 4}, "sunlight_absorbed_by_an_opaque_piece_percent": 46, "daylight_through_a_10_nm_film_percent": 31, "width_of_hyperbolic_range_eV": 0.0, "absorption_of_a_small_sphere_in_water_um2_per_um3": {"400 to 700 nm": 15, "700 to 1350 nm": 5.9}, "mean_interband_ε2_from_800_to_2500_nm": 30}, "structure": {"cell": {"a": 9.414, "b": 4.106, "c": 6.583, "beta": 111.03}, "sites": [["Sc", "4i", 0.3452, 0, 0.2189], ["Ir", "4i", 0.3611, 0, 0.7999], ["Ga", "2a", 0, 0, 0], ["Ga", "4i", 0.1269, 0, 0.4512]], "relaxed_in": "r²SCAN", "starting_structure": "a calculated one from the Alexandria database"}, "ground_state": {"method": "r²SCAN", "program": "dft", "energy_above_hull_meV_per_atom": 35, "magnetic_order": "none"}, "notes_on_the_results": {"notes": ["The free electrons' plasma energy is 4.04 eV (4.6 along b, 3.8 at 17° from c and 3.6 at 38° from a). The plasmon is given for light polarised in the direction in which the crystal conducts best. That polarisation's ε₁ first rises through zero at 2.38 eV, but with an ε₂ of 12 that is too damped to count as a plasmon. The lowest zero that is sharp, or has little loss, is the plasmon at 16.56 eV.", "For light polarised in the direction in which the crystal conducts best, the ε₂ of the transitions between bands is already over 1 at 0.3 eV, the lowest energy that is looked at, so no onset is given. A clear window, in which it stays under 1 just above the plasmon, is looked for only where the plasmon lies under 5 eV.", "At 633 nm, by axis, ε is −4.2 + 13i along b, 0.89 + 13i at 28° from c and 10 + 20i at 49° from a. Depending on the polarisation, the reflectance runs from 45 to 54%, a contrast of 10 points by the unrounded values.", "The absorption of a small sphere of it in water has no strong, clear peak between 0.5 and 5 eV, but rises to 55 μm² per μm³ by 5 eV. The sphere's plasmon needs ε₁ near −3.5 and a small ε₂.", "From 0.73 eV to 2.37 eV, ε₁ is negative for one polarisation and positive for another, and that is the widest of several such stretches. But to count as hyperbolic it has to be larger in size than ε₂ in both, and no such range is 0.05 eV wide. Within that stretch it comes nearest at 1.76 eV, where ε is −9.1 + 17i along b and 11 + 16i at 45° from a."]}, "run_times": {"this_property": ["r²SCAN single point with independent-particle optics (7 atoms, 525 k-points, 105 bands, k·p interpolation between the k-points): 1.9 min on 4 vCPUs (AMD EPYC)."]}}